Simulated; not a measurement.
{"formula": "Ba2ScRuO6", "space_group": "Fm-3m", "property": "band gap and magnetic moments under pressure", "method": {"name": "r²SCAN, from cells of slightly less and more volume with the shape and atoms relaxed, at 0 K", "program": "dft", "known_error": "In our tests of r²SCAN on nine mostly stiff crystals without moments, the gap's dE/d ln V was on average 1.0 eV from the measured one and its dE/dP 7 meV per GPa, though a soft crystal's error per GPa can be many times that, and those tests say nothing of a magnet's slopes."}, "notes": ["The remaining notes are on the crystal's structure and ground state.", "r²SCAN can choose the wrong magnetic order, or give one to a crystal that really has none."], "caution": "The crystal's structure or ground state is in some doubt; see the notes after the results.", "values": {"gap_slope_with_pressure_meV_per_GPa": -10.0, "gap_slope_with_log_volume_eV": 1.6, "least_direct_gap_slope_with_log_volume_eV": 1.36, "log_moment_slope_with_log_volume": 0.18, "hydrostatic_bulk_modulus_GPa": 161}, "structure": {"cell": {"a": 8.138}, "sites": [["Ba", "8c", 0.25, 0.25, 0.25], ["Sc", "4a", 0, 0, 0], ["Ru", "4b", 0.5, 0.5, 0.5], ["O", "24e", 0.2587, 0, 0]], "relaxed_in": "r²SCAN", "starting_structure": "a calculated one from the Alexandria database"}, "ground_state": {"method": "r²SCAN", "program": "dft", "energy_above_hull_meV_per_atom": 0, "band_gap_eV": 0.74, "magnetic_order": "antiferromagnetic"}, "notes_on_the_results": {"notes": ["With 2% less and more volume (steps of 0.02 in ln V), and the shape and atoms relaxed, in the same magnetic order, the pressure changes by +3.36 and −3.07 GPa, which is a bulk modulus of 161 GPa.", "The r²SCAN gap changes by −33 meV when squeezed and by +31 meV when stretched, so dE/d ln V is 1.60 eV and dE/dP is −10.0 meV per GPa.", "The least direct gap changes by −28 meV when squeezed and by +26 meV when stretched, so its dE/d ln V is 1.36 eV and its dE/dP is −8.5 meV per GPa.", "The integral of the spin density's size, which is 0.30 μB per atom, changes by −0.37% when squeezed and by +0.36% when stretched, so d ln m/d ln V is 0.18.", "The remaining notes are on the crystal's structure and ground state.", "Without a U, the gap in r²SCAN of a compound with moments on an open d shell can be several times too narrow.", "The ground state leaves out spin–orbit coupling, which is strong on Ru, and can change or remove the moments, and with them the order and any gap."]}, "run_times": {"this_property": ["r²SCAN relaxation in a fixed cell, 5 runs (20 atoms, 150 k-points, spin-polarised): from 11 s (2 steps) to 20 s (3 steps) on 16 vCPUs (AMD EPYC), summing to 74 s.", "r²SCAN single point with band energies, 3 runs (20 atoms, 150 k-points, bands at 17 k-points, spin-polarised): 12 to 17 s each on 16 vCPUs (AMD EPYC), summing to 43 s.", "Together these used 31 vCPU-minutes."]}}